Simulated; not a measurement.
{"formula": "ScMg4", "space_group": "I4/mmm", "property": "Bader charges", "method": {"name": "r²SCAN, with Bader's analysis of the density", "program": "our DFT code", "known_error": "In our tests on over 100 crystals, our DFT code's and VASP's mean charges of an element differed by 0.01 e in the median, and by about 0.3 e at most, in perchlorates, where our DFT code's match a calculation with all the electrons."}, "notes": ["Sites are numbered by element in the order of the structure's list, and are given only where an element's atoms differ by 0.05 e or more.", "A Bader charge is not an oxidation state: in a salt it's usually smaller, and in an alloy it also counts how the atoms share the space.", "Our own script averages the atoms' charges, and gives any maximum of the density on a bond between two like atoms of a non-metal or metalloid to those atoms.", "Electrons between the atoms, as in an electride, count as an atom's unless the density has a maximum there."], "caution": "The crystal's structure or ground state is in some doubt; see the notes after the results.", "values": {"mean_charges_e": {"Sc": 0.75, "Mg": -0.19}, "charges_of_unlike_sites_e": {"Mg1": -0.22, "Mg2": -0.16}, "mean_basin_volumes_Å3": {"Sc": 19.5, "Mg": 23.7}}, "structure": {"cell": {"a": 3.336, "c": 20.556}, "sites": [["Sc", "2a", 0, 0, 0], ["Mg", "4e", 0, 0, 0.201], ["Mg", "4e", 0, 0, 0.3964]], "relaxed_in": "r²SCAN", "starting_structure": "a calculated one from the Alexandria database"}, "ground_state": {"method": "r²SCAN", "program": "our DFT code", "energy_above_hull_meV_per_atom": 4, "magnetic_order": "antiferromagnetic"}, "notes_on_the_results": {"notes": ["The remaining notes are on the crystal's structure and ground state.", "Learned potentials relaxed some other structures of this formula and put them higher, and DFT didn't calculate them, so one may still be lower.", "DFT often gives a metal weak moments that the real one lacks, so this one's may not be real."]}, "run_times": {"this_property": ["Our DFT code, r²SCAN single point with Bader charges (10 atoms, 512 k-points, spin-polarised): 38 s on 16 vCPUs (AMD EPYC)."]}}